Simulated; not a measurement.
{"formula": "HfZrFeCo", "space_group": "F-43m", "property": "relaxed structure and formation energy", "method": {"name": "r²SCAN", "program": "our DFT code", "known_error": "On magnetic metals in our tests, it missed measured formation enthalpies by 0.08 eV per atom and volumes by 2% on average. Its competing phases and elements may have used any of our builds. Put on one zero, their energies agreed within 0.13 meV per atom in nine of ten, but about one magnetic run in fifty ended in another state."}, "notes": ["A learned potential took the relaxation's first steps, and DFT finished it. No distortion of lower symmetry was looked for, except any that an order of spins or orbitals brings, so the crystal may be unstable against one.", "The values with spin–orbit coupling rest on a further run, with no atom moved and the spins started along c. All the others leave it out.", "The hull is built from a list of measured and predicted phases of these elements, in the same method. Most of those were relaxed by a learned potential and then loosely by DFT, which in a few left the potential's cell as it was.", "In our tests the cohesive energies of 22 transition metals missed by 0.4 eV per atom on average, and a compound carries its elements' errors in proportion.", "The states at the Fermi level are averaged over about 0.1 eV.", "Our list of phases has no other structure of this formula, so none was compared.", "r²SCAN puts the magnetic metals Cr, Fe and Co too low in energy beside many of their compounds, so one that has been made can seem unstable, most of all where that element is among its competing phases. In our tests, the formation energies of CoSb, Co₂P, Zr₂Co, HfCo₂, FeGe, FeSi and Cr₃Si lay about 0.1 to 0.2 eV per atom above measured ones, but those of Pt's alloys with Cr or Fe (CrPt₃, FePt, FePt₃ and Fe₃Pt) lay about as far below.", "r²SCAN can give a metal moments that are too large, or that the real one lacks, and can choose the wrong order."], "values": {"formation_energy_eV_per_atom": -0.228, "energy_above_hull_meV_per_atom": 53, "cohesive_energy_eV_per_atom": 5.59, "band_gap_eV": 0.0, "states_at_fermi_level_per_eV_per_atom": 0.45, "unenhanced_sommerfeld_coefficient_mJ_per_K2_per_mol_of_atoms": 1.07, "density_g_per_cm3": 9.97, "volume_Å3_per_atom": 16.02, "magnetic_order": "ferromagnetic", "kind_of_order_is_decided_in_this_method": true, "net_moment_μB_per_formula_unit": 1.24, "formation_energy_with_spin_orbit_eV_per_atom": -0.235, "band_gap_with_spin_orbit_eV": 0.0, "states_at_fermi_level_with_spin_orbit_per_eV_per_atom": 0.45, "dimensions_of_bonding": 3, "is_polar": false, "nearest_neighbours_Å": {"Hf–Co": 2.75, "Zr–Fe": 2.75}, "neighbours": {"Hf": "4 Co at 2.75 Å, 4 Fe at 2.75 Å and 6 Zr at 3.18 Å", "Zr": "4 Fe at 2.75 Å, 4 Co at 2.75 Å and 6 Hf at 3.18 Å", "Fe": "4 Zr at 2.75 Å, 4 Hf at 2.75 Å and 6 Co at 3.18 Å", "Co": "4 Hf at 2.75 Å, 4 Zr at 2.75 Å and 6 Fe at 3.18 Å"}, "lowest_mixture_of_other_formulas": [{"formula": "HfCo", "space_group": "Pm-3m", "share_of_atoms": 0.5, "formation_energy_eV_per_atom": -0.412, "structure_is_from": "the Materials Project"}, {"formula": "ZrFe2", "space_group": "Fd-3m", "share_of_atoms": 0.375, "formation_energy_eV_per_atom": -0.199, "structure_is_from": "the Materials Project"}, {"formula": "Zr", "share_of_atoms": 0.125}], "energy_above_that_mixture_meV_per_atom": 53}, "structure": {"cell": {"a": 6.352}, "sites": [["Hf", "4a", 0, 0, 0], ["Zr", "4b", 0.5, 0.5, 0.5], ["Fe", "4c", 0.25, 0.25, 0.25], ["Co", "4d", 0.75, 0.75, 0.75]], "relaxed_in": "r²SCAN", "before_relaxation": {"source": "a calculated one from the Alexandria database", "space_group": "F-43m", "cell": {"a": 6.343}, "sites": [["Hf", "4a", 0, 0, 0], ["Zr", "4b", 0.5, 0.5, 0.5], ["Fe", "4c", 0.25, 0.25, 0.25], ["Co", "4d", 0.75, 0.75, 0.75]]}}, "repeats": [{"of": "relaxation and ground state", "report": ["VASP relaxed HfZrFeCo again in r²SCAN, from our DFT code's structure but with its own starting spins, with VASP's own PAW files and energies of the elements. Our DFT code's values are in brackets.", "It has space group F-43m, with a = 6.348 Å (6.352 Å).", "Formation energy: −0.234 eV per atom (−0.228).", "Volume: 15.99 Å³ per atom (16.02).", "Gap: 0.00 eV (0.00).", "Net moment: 1.25 μB per formula unit (1.24).", "Largest site moment: 1.35 μB (1.35).", "Magnetism: ferromagnetic, with a net moment of 1.25 μB per formula unit (μ₀M = 0.228 T). The moments within atomic spheres, whose radii are about 0.4 of each atom's shortest bond and so grow with it, are Hf −0.31, Zr −0.34, Fe 1.35, Co 1.33 μB. The opposed moments on Hf and Zr are too small to count in the order's name, and over 0.5 μB they would make it ferrimagnetic.", "This is the lowest state found from 16 collinear starts. On the structure relaxed from parallel spins, rougher runs with fewer k-points give the states these energies in meV per Fe or Co atom, by the share of pairs that are opposed: parallel, 0; 1/6 of Co–Fe at 3.17 Å and 1/3 of Fe–Fe at 4.49 Å, +41; 1/3 of Co–Fe at 3.17 Å and 2/3 of Fe–Fe at 4.49 Å, +48; Co opposed to Fe (all of Co–Fe at 3.17 Å and none of Fe–Fe at 4.49 Å) (0.6 μB on Co), +222. With each relaxed and with the full k-points, the best other state of short period (1/3 of Co–Fe at 3.17 Å and 2/3 of Fe–Fe at 4.49 Å) lies 45 meV per Fe or Co atom higher. An order that turns over less often, as with two layers up and two down, or unevenly, as with one spin in four, lies closer to parallel spins, at +42 meV per Fe or Co atom with the full k-points, but isn't counted as the best other state. The list leaves out further states, from +121 up."], "run_times": {"this_calculation": ["The learned potential PET-OMat, finite-difference Hessian to precondition DFT's relaxation, 8 runs: from 8 s (4 atoms) to 16 s (16 atoms) on 4 vCPUs, summing to 84 s."]}}], "notes_on_the_results": {"notes": ["The formation energy is relative to hcp Hf, ω-Zr (lower in r²SCAN than its usual form), ferromagnetic bcc Fe and ferromagnetic fcc Co (lower in r²SCAN than its usual form)."]}, "run_times": {"relaxation_and_ground_state": ["The learned potential PET-OMat, first guess at the structure, which DFT may not use (4 atoms): 11 s on 4 vCPUs (AMD EPYC).", "Our DFT code, r²SCAN single point, 15 runs: from 7 s (4 atoms, 9×9×9 k-mesh, light settings) to 62 s (8 atoms, 720 k-points, spin-polarised) on 4 vCPUs (AMD EPYC), summing to 6.8 min.", "Our DFT code, r²SCAN single point, 3 runs (16 atoms, spin-polarised, light settings): from 19 s to 27 s (both of those: 216 k-points) on 16 vCPUs (AMD EPYC), summing to 70 s.", "Our DFT code, r²SCAN relaxation (4 atoms, 9×9×9 k-mesh, spin-polarised, 5 steps): 18 s on 4 vCPUs (AMD EPYC).", "Our DFT code, r²SCAN relaxation, 5 runs (spin-polarised): from 17 s (8 atoms, 294 k-points, 5 steps) to 31 s (8 atoms, 720 k-points, 4 steps) on 16 vCPUs (AMD EPYC), summing to 2.0 min.", "Our DFT code, r²SCAN single point, 3 runs (4 atoms, spin-polarised, light settings): from 19 s (9×9×9 k-mesh) to 20 s (864 k-points) on 4 vCPUs (AMD EPYC), summing to 59 s.", "Our DFT code, r²SCAN single point with band energies (4 atoms, 15×15×15 k-mesh, bands at 132 k-points, spin-polarised): 40 s on 4 vCPUs (AMD EPYC).", "Our DFT code, r²SCAN single point with density of states (4 atoms, 13×13×13 k-mesh, spin-polarised): 23 s on 4 vCPUs (AMD EPYC).", "Our DFT code, r²SCAN+SOC single point with density of states (4 atoms, 13×13×13 k-mesh): 42 s on 16 vCPUs (AMD EPYC).", "Together these used 99 vCPU-minutes."]}}